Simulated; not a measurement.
{"series": "A free film of antipolar orthorhombic (Pbca) Hf0.5Zr0.5O2 with (011) faces, 8 layers of cations thick, at its crystal's own lattice, with both faces ended alike", "what_changes": "the ending", "about": "These values are gathered from the members' own records, and the series may have further members that aren't given here. A pair of members is compared in the methods that have both. The methods disagree on it if two put it in opposite orders, each by more than any stated margin, and it's otherwise too close to tell if one is within that margin. Signs are counted likewise. A percentage is null where the mean size is within the margin. Agreement between methods doesn't show that they're right.", "quantities": [{"quantity": "the film's gap, in eV", "methods_and_checks": [{"for": ["bare"], "about": "Single points, in VASP unless another code is named, on r²SCAN+rVV10 structures that the learned potential PET-MAD searched, at 0 K with static nuclei. One-shot HSE06 is HSE06's energy and levels on r²SCAN+rVV10's orbitals, without self-consistency. The crystals' ionisation energies in HSE06, one-shot or self-consistent, against 9 from photoemission on oxides and GaN: 7% off on average (our mark is 10%), and 3 are too large in size; the changes between them are 71% off (mark 50%), and 24 of 27 go the right way. This missed our marks. A search with twice the effort, from another seed, found a lower form, by over 0.02 J/m², in 0 of 40 bare films that keep their phase. The largest gain was 0.00 J/m², or 0% of their mean surface energy. The records give the forms so found, but a film with no such start may have missed as much. One-shot gaps are wider than self-consistent ones by 10% in TiO2, 32% in CeO2, and within 5% of them in our other compounds that had both."}, {"for": ["3 × (H2O taken up) on each face", "6 × (H2O taken up) on each face"], "about": "Single points, in VASP unless another code is named, on r²SCAN+rVV10 structures that the learned potential PET-MAD searched, at 0 K with static nuclei. One-shot HSE06 is HSE06's energy and levels on r²SCAN+rVV10's orbitals, without self-consistency. The crystals' ionisation energies in HSE06, one-shot or self-consistent, against 9 from photoemission on oxides and GaN: 7% off on average (our mark is 10%), and 3 are too large in size; the changes between them are 71% off (mark 50%), and 24 of 27 go the right way. This missed our marks. A search with twice the effort, from another seed, found a lower form, by over 0.02 J/m², in 3 of 34 films with an ending or moved ions that keep their phase. The largest gain was 0.09 J/m², or 8% of their mean surface energy. The records give the forms so found, but a film with no such start may have missed as much. With hydrogen on the faces, the levels depend on which of several nearly tied arrangements is lowest. In 33 of our first 94 watered films with several forms, those within 0.1 eV of each other differed by over 0.5 eV in the vacuum's step, and by up to 1.9 eV, or 30% of an ionisation energy. One-shot gaps are wider than self-consistent ones by 10% in TiO2, 32% in CeO2, and within 5% of them in our other compounds that had both."}], "members": [{"member": "bare", "note": "It was cut through a plane of cations, which left at least one face grooved or stepped, with its outer plane only partly filled. Its layers here are equal groups of cations in order of their heights as cut, and one may span two planes.", "r²SCAN+rVV10": 3.96, "one-shot HSE06": 5.18}, {"member": "3 × (H2O taken up) on each face", "note": "The bare film that its change counts from lies on another cut of the crystal, so that change includes rearranging the film from one cut to the other.", "r²SCAN+rVV10": 4.42, "one-shot HSE06": 5.66}, {"member": "6 × (H2O taken up) on each face", "note": "It was cut through a plane of cations, which left at least one face grooved or stepped, with its outer plane only partly filled. Its layers here are equal groups of cations in order of their heights as cut, and one may span two planes.", "r²SCAN+rVV10": 4.53, "one-shot HSE06": 5.75}], "agreement": {"margin": 0.05, "one-shot HSE06 against r²SCAN+rVV10": {"on_each_member's_sign": {"agree": 3, "disagree": 0}, "on_each_pair's_order": {"agree": 3, "disagree": 0}, "mean_difference": 1.23, "mean_absolute_difference_as_percent_of_the_mean_size": 28.5, "mean_absolute_difference_in_changes_between_members_as_percent_of_their_mean_size": 3.5}}}, {"quantity": "the crystal's ionisation energy through the film's faces, as their mean, in eV", "methods_and_checks": [{"for": ["bare"], "about": "Single points, in VASP unless another code is named, on r²SCAN+rVV10 structures that the learned potential PET-MAD searched, at 0 K with static nuclei. One-shot HSE06 is HSE06's energy and levels on r²SCAN+rVV10's orbitals, without self-consistency. The crystals' ionisation energies in HSE06, one-shot or self-consistent, against 9 from photoemission on oxides and GaN: 7% off on average (our mark is 10%), and 3 are too large in size; the changes between them are 71% off (mark 50%), and 24 of 27 go the right way. This missed our marks. A search with twice the effort, from another seed, found a lower form, by over 0.02 J/m², in 0 of 40 bare films that keep their phase. The largest gain was 0.00 J/m², or 0% of their mean surface energy. The records give the forms so found, but a film with no such start may have missed as much. One-shot gaps are wider than self-consistent ones by 10% in TiO2, 32% in CeO2, and within 5% of them in our other compounds that had both."}, {"for": ["3 × (H2O taken up) on each face", "6 × (H2O taken up) on each face"], "about": "Single points, in VASP unless another code is named, on r²SCAN+rVV10 structures that the learned potential PET-MAD searched, at 0 K with static nuclei. One-shot HSE06 is HSE06's energy and levels on r²SCAN+rVV10's orbitals, without self-consistency. The crystals' ionisation energies in HSE06, one-shot or self-consistent, against 9 from photoemission on oxides and GaN: 7% off on average (our mark is 10%), and 3 are too large in size; the changes between them are 71% off (mark 50%), and 24 of 27 go the right way. This missed our marks. A search with twice the effort, from another seed, found a lower form, by over 0.02 J/m², in 3 of 34 films with an ending or moved ions that keep their phase. The largest gain was 0.09 J/m², or 8% of their mean surface energy. The records give the forms so found, but a film with no such start may have missed as much. With hydrogen on the faces, the levels depend on which of several nearly tied arrangements is lowest. In 33 of our first 94 watered films with several forms, those within 0.1 eV of each other differed by over 0.5 eV in the vacuum's step, and by up to 1.9 eV, or 30% of an ionisation energy. One-shot gaps are wider than self-consistent ones by 10% in TiO2, 32% in CeO2, and within 5% of them in our other compounds that had both."}], "members": [{"member": "bare", "note": "It was cut through a plane of cations, which left at least one face grooved or stepped, with its outer plane only partly filled. Its layers here are equal groups of cations in order of their heights as cut, and one may span two planes.", "r²SCAN+rVV10": 7.15, "one-shot HSE06": 7.91}, {"member": "3 × (H2O taken up) on each face", "note": "The bare film that its change counts from lies on another cut of the crystal, so that change includes rearranging the film from one cut to the other.", "r²SCAN+rVV10": 6.8, "one-shot HSE06": 7.56}, {"member": "6 × (H2O taken up) on each face", "note": "It was cut through a plane of cations, which left at least one face grooved or stepped, with its outer plane only partly filled. Its layers here are equal groups of cations in order of their heights as cut, and one may span two planes.", "r²SCAN+rVV10": 5.71, "one-shot HSE06": 6.46}], "agreement": {"margin": 0.05, "one-shot HSE06 against r²SCAN+rVV10": {"on_each_member's_sign": {"agree": 3, "disagree": 0}, "on_each_pair's_order": {"agree": 3, "disagree": 0}, "mean_difference": 0.757, "mean_absolute_difference_as_percent_of_the_mean_size": 11.5, "mean_absolute_difference_in_changes_between_members_as_percent_of_their_mean_size": 0.7}}}, {"quantity": "the mean surface stress, in N/m", "methods_and_checks": [{"for": ["bare"], "about": "Single points, in VASP unless another code is named, on r²SCAN+rVV10 structures that the learned potential PET-MAD searched, at 0 K with static nuclei. One-shot HSE06 is HSE06's energy and levels on r²SCAN+rVV10's orbitals, without self-consistency. It hasn't been checked against measurements. A search with twice the effort, from another seed, found a lower form, by over 0.02 J/m², in 0 of 40 bare films that keep their phase. The largest gain was 0.00 J/m², or 0% of their mean surface energy. The records give the forms so found, but a film with no such start may have missed as much."}, {"for": ["3 × (H2O taken up) on each face", "6 × (H2O taken up) on each face"], "about": "Single points, in VASP unless another code is named, on r²SCAN+rVV10 structures that the learned potential PET-MAD searched, at 0 K with static nuclei. One-shot HSE06 is HSE06's energy and levels on r²SCAN+rVV10's orbitals, without self-consistency. It hasn't been checked against measurements. A search with twice the effort, from another seed, found a lower form, by over 0.02 J/m², in 3 of 34 films with an ending or moved ions that keep their phase. The largest gain was 0.09 J/m², or 8% of their mean surface energy. The records give the forms so found, but a film with no such start may have missed as much."}], "members": [{"member": "bare", "note": "It was cut through a plane of cations, which left at least one face grooved or stepped, with its outer plane only partly filled. Its layers here are equal groups of cations in order of their heights as cut, and one may span two planes.", "r²SCAN+rVV10": 1.62}, {"member": "3 × (H2O taken up) on each face", "note": "The bare film that its change counts from lies on another cut of the crystal, so that change includes rearranging the film from one cut to the other.", "r²SCAN+rVV10": 0.68}, {"member": "6 × (H2O taken up) on each face", "note": "It was cut through a plane of cations, which left at least one face grooved or stepped, with its outer plane only partly filled. Its layers here are equal groups of cations in order of their heights as cut, and one may span two planes.", "r²SCAN+rVV10": 0.63}]}, {"quantity": "the mean surface energy of its two faces, against free H2O at 0 K, in J/m²", "methods_and_checks": ["Single points, in VASP unless another code is named, on r²SCAN+rVV10 structures that the learned potential PET-MAD searched, at 0 K with static nuclei. One-shot HSE06 is HSE06's energy and levels on r²SCAN+rVV10's orbitals, without self-consistency. r²SCAN+rVV10's adsorption energies of water, with no vibrations, against 10 heats measured on oxides' powders: 39% off on average (our mark is 25%), and 10 are too large in size; the changes between them are 59% off (mark 50%), and 26 of 33 go the right way. This missed our marks. r²SCAN+rVV10's adsorption energies of water and ammonia, with no vibrations, against 6 from thermal desorption off single faces of TiO2 and MgO: 24% off on average (our mark is 25%), and 5 are too large in size; the changes between them are 40% off (mark 50%), and 6 of 6 go the right way. This met our marks. r²SCAN+rVV10's surface energies with water, against 7 measured on powders: 62% off on average (our mark is 25%), and 0 are too large in size; the changes between them are 92% off (mark 50%), and 13 of 17 go the right way. This missed our marks. A search with twice the effort, from another seed, found a lower form, by over 0.02 J/m², in 3 of 34 films with an ending or moved ions that keep their phase. The largest gain was 0.09 J/m², or 8% of their mean surface energy. The records give the forms so found, but a film with no such start may have missed as much."], "members": [{"member": "3 × (H2O taken up) on each face", "note": "The bare film that its change counts from lies on another cut of the crystal, so that change includes rearranging the film from one cut to the other.", "r²SCAN+rVV10": 0.689, "r²SCAN": 0.523, "PBEsol": 0.492, "LDA": 0.502, "one-shot HSE06": 0.484}, {"member": "6 × (H2O taken up) on each face", "note": "It was cut through a plane of cations, which left at least one face grooved or stepped, with its outer plane only partly filled. Its layers here are equal groups of cations in order of their heights as cut, and one may span two planes.", "r²SCAN+rVV10": -0.103, "r²SCAN": -0.176, "PBEsol": -0.232, "LDA": -0.492, "one-shot HSE06": -0.079}], "agreement": {"margin": 0.02, "all methods": {"on_each_member's_sign": {"agree": 2, "disagree": 0}, "on_each_pair's_order": {"agree": 1, "disagree": 0}}, "r²SCAN against r²SCAN+rVV10": {"on_each_member's_sign": {"agree": 2, "disagree": 0}, "on_each_pair's_order": {"agree": 1, "disagree": 0}, "mean_difference": -0.119, "mean_absolute_difference_as_percent_of_the_mean_size": 30.2, "mean_absolute_difference_in_changes_between_members_as_percent_of_their_mean_size": 11.7}, "PBEsol against r²SCAN+rVV10": {"on_each_member's_sign": {"agree": 2, "disagree": 0}, "on_each_pair's_order": {"agree": 1, "disagree": 0}, "mean_difference": -0.163, "mean_absolute_difference_as_percent_of_the_mean_size": 41.2, "mean_absolute_difference_in_changes_between_members_as_percent_of_their_mean_size": 8.6}, "LDA against r²SCAN+rVV10": {"on_each_member's_sign": {"agree": 2, "disagree": 0}, "on_each_pair's_order": {"agree": 1, "disagree": 0}, "mean_difference": -0.288, "mean_absolute_difference_as_percent_of_the_mean_size": 72.7, "mean_absolute_difference_in_changes_between_members_as_percent_of_their_mean_size": 25.5}, "one-shot HSE06 against r²SCAN+rVV10": {"on_each_member's_sign": {"agree": 2, "disagree": 0}, "on_each_pair's_order": {"agree": 1, "disagree": 0}, "mean_difference": -0.0905, "mean_absolute_difference_as_percent_of_the_mean_size": 28.9, "mean_absolute_difference_in_changes_between_members_as_percent_of_their_mean_size": 28.9}}}, {"quantity": "the film's energy over the compound's usual crystal, against free H2O at 0 K, in meV per cation", "methods_and_checks": ["Single points, in VASP unless another code is named, on r²SCAN+rVV10 structures that the learned potential PET-MAD searched, at 0 K with static nuclei. One-shot HSE06 is HSE06's energy and levels on r²SCAN+rVV10's orbitals, without self-consistency. r²SCAN+rVV10's adsorption energies of water, with no vibrations, against 10 heats measured on oxides' powders: 39% off on average (our mark is 25%), and 10 are too large in size; the changes between them are 59% off (mark 50%), and 26 of 33 go the right way. This missed our marks. r²SCAN+rVV10's adsorption energies of water and ammonia, with no vibrations, against 6 from thermal desorption off single faces of TiO2 and MgO: 24% off on average (our mark is 25%), and 5 are too large in size; the changes between them are 40% off (mark 50%), and 6 of 6 go the right way. This met our marks. r²SCAN+rVV10's surface energies with water, against 7 measured on powders: 62% off on average (our mark is 25%), and 0 are too large in size; the changes between them are 92% off (mark 50%), and 13 of 17 go the right way. This missed our marks. A search with twice the effort, from another seed, found a lower form, by over 0.02 J/m², in 3 of 34 films with an ending or moved ions that keep their phase. The largest gain was 0.09 J/m², or 8% of their mean surface energy. The records give the forms so found, but a film with no such start may have missed as much."], "members": [{"member": "3 × (H2O taken up) on each face", "note": "The bare film that its change counts from lies on another cut of the crystal, so that change includes rearranging the film from one cut to the other.", "r²SCAN+rVV10": 217.9, "r²SCAN": 189.9, "PBEsol": 181.0, "LDA": 169.9, "one-shot HSE06": 192.7}, {"member": "6 × (H2O taken up) on each face", "note": "It was cut through a plane of cations, which left at least one face grooved or stepped, with its outer plane only partly filled. Its layers here are equal groups of cations in order of their heights as cut, and one may span two planes.", "r²SCAN+rVV10": -7.7, "r²SCAN": -9.3, "PBEsol": -25.2, "LDA": -113.2, "one-shot HSE06": 32.1}], "agreement": {"margin": 3.0, "all methods": {"on_each_member's_sign": {"agree": 1, "disagree": 1}, "on_each_pair's_order": {"agree": 1, "disagree": 0}}, "r²SCAN against r²SCAN+rVV10": {"on_each_member's_sign": {"agree": 2, "disagree": 0}, "on_each_pair's_order": {"agree": 1, "disagree": 0}, "mean_difference": -14.8, "mean_absolute_difference_as_percent_of_the_mean_size": 13.1, "mean_absolute_difference_in_changes_between_members_as_percent_of_their_mean_size": 11.7}, "PBEsol against r²SCAN+rVV10": {"on_each_member's_sign": {"agree": 2, "disagree": 0}, "on_each_pair's_order": {"agree": 1, "disagree": 0}, "mean_difference": -27.2, "mean_absolute_difference_as_percent_of_the_mean_size": 24.1, "mean_absolute_difference_in_changes_between_members_as_percent_of_their_mean_size": 8.6}, "LDA against r²SCAN+rVV10": {"on_each_member's_sign": {"agree": 2, "disagree": 0}, "on_each_pair's_order": {"agree": 1, "disagree": 0}, "mean_difference": -76.8, "mean_absolute_difference_as_percent_of_the_mean_size": 68.0, "mean_absolute_difference_in_changes_between_members_as_percent_of_their_mean_size": 25.5}, "one-shot HSE06 against r²SCAN+rVV10": {"on_each_member's_sign": {"agree": 1, "disagree": 1}, "on_each_pair's_order": {"agree": 1, "disagree": 0}, "mean_difference": 7.3, "mean_absolute_difference_as_percent_of_the_mean_size": 28.8, "mean_absolute_difference_in_changes_between_members_as_percent_of_their_mean_size": 28.8}}}, {"quantity": "the energy of the change from the bare film, against free H2O at 0 K, in eV for each (H2O taken up)", "methods_and_checks": ["Single points, in VASP unless another code is named, on r²SCAN+rVV10 structures that the learned potential PET-MAD searched, at 0 K with static nuclei. One-shot HSE06 is HSE06's energy and levels on r²SCAN+rVV10's orbitals, without self-consistency. r²SCAN+rVV10's adsorption energies of water, with no vibrations, against 10 heats measured on oxides' powders: 39% off on average (our mark is 25%), and 10 are too large in size; the changes between them are 59% off (mark 50%), and 26 of 33 go the right way. This missed our marks. r²SCAN+rVV10's adsorption energies of water and ammonia, with no vibrations, against 6 from thermal desorption off single faces of TiO2 and MgO: 24% off on average (our mark is 25%), and 5 are too large in size; the changes between them are 40% off (mark 50%), and 6 of 6 go the right way. This met our marks. r²SCAN+rVV10's surface energies with water, against 7 measured on powders: 62% off on average (our mark is 25%), and 0 are too large in size; the changes between them are 92% off (mark 50%), and 13 of 17 go the right way. This missed our marks. A search with twice the effort, from another seed, found a lower form, by over 0.02 J/m², in 3 of 34 films with an ending or moved ions that keep their phase. The largest gain was 0.09 J/m², or 8% of their mean surface energy. The records give the forms so found, but a film with no such start may have missed as much."], "members": [{"member": "3 × (H2O taken up) on each face", "note": "The bare film that its change counts from lies on another cut of the crystal, so that change includes rearranging the film from one cut to the other.", "r²SCAN+rVV10": -1.835, "r²SCAN": -1.669, "PBEsol": -1.563, "LDA": -1.941, "one-shot HSE06": -1.507}, {"member": "6 × (H2O taken up) on each face", "note": "It was cut through a plane of cations, which left at least one face grooved or stepped, with its outer plane only partly filled. Its layers here are equal groups of cations in order of their heights as cut, and one may span two planes.", "r²SCAN+rVV10": -1.519, "r²SCAN": -1.365, "PBEsol": -1.331, "LDA": -1.726, "one-shot HSE06": -1.182}], "agreement": {"margin": 0.03, "all methods": {"on_each_member's_sign": {"agree": 2, "disagree": 0}, "on_each_pair's_order": {"agree": 1, "disagree": 0}}, "r²SCAN against r²SCAN+rVV10": {"on_each_member's_sign": {"agree": 2, "disagree": 0}, "on_each_pair's_order": {"agree": 1, "disagree": 0}, "mean_difference": 0.16, "mean_absolute_difference_as_percent_of_the_mean_size": 9.5, "mean_absolute_difference_in_changes_between_members_as_percent_of_their_mean_size": 3.8}, "PBEsol against r²SCAN+rVV10": {"on_each_member's_sign": {"agree": 2, "disagree": 0}, "on_each_pair's_order": {"agree": 1, "disagree": 0}, "mean_difference": 0.23, "mean_absolute_difference_as_percent_of_the_mean_size": 13.7, "mean_absolute_difference_in_changes_between_members_as_percent_of_their_mean_size": 26.6}, "LDA against r²SCAN+rVV10": {"on_each_member's_sign": {"agree": 2, "disagree": 0}, "on_each_pair's_order": {"agree": 1, "disagree": 0}, "mean_difference": -0.157, "mean_absolute_difference_as_percent_of_the_mean_size": 9.3, "mean_absolute_difference_in_changes_between_members_as_percent_of_their_mean_size": 32.0}, "one-shot HSE06 against r²SCAN+rVV10": {"on_each_member's_sign": {"agree": 2, "disagree": 0}, "on_each_pair's_order": {"agree": 1, "disagree": 0}, "mean_difference": 0.333, "mean_absolute_difference_as_percent_of_the_mean_size": 19.8, "mean_absolute_difference_in_changes_between_members_as_percent_of_their_mean_size": 2.8}}}]}